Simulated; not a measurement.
{"formula": "LuBiO3", "space_group": "Pnma", "property": "point defect", "of": {"defect": "O vacancy", "site": ["O", "8d", 0.1828, 0.5635, 0.669]}, "method": {"name": "r²SCAN supercell at one k-point, searched from several starting structures in PBEsol, corrected for its size, and set against HSE06's band edges", "program": "VASP 6.6.1, with our DFT code for the band edges and the permittivity, and pydefect 0.10.1 for the correction", "known_error": "Seven anion vacancies' levels were 0.6 eV from measured ones on average; formation energies were 0.5 eV off for Schottky and Frenkel pairs, nearly all in halides, and a like calculation of neutral oxygen vacancies was 0.8 eV off."}, "notes": ["Only the nearest neighbours are listed, so longer bonds may be left out. In such a compound of Bi, HSE06's gap may be too wide as well as too narrow, and the levels' depths err with it. The edges' error also passes into the formation energies of charged states, and of those with a shallow or localised carrier.", "The remaining notes are on the crystal's structure and ground state.", "With spin–orbit coupling a gap in r²SCAN is usually too narrow, so it needn't be nearer the real one than the gap without."], "caution": "Some of these results are doubtful; see the notes after them.", "structure": {"cell": {"a": 6.122, "b": 8.282, "c": 5.683}, "sites": [["Lu", "4a", 0, 0, 0], ["Bi", "4c", 0.0333, 0.25, 0.4878], ["O", "4c", 0.4538, 0.25, 0.639], ["O", "8d", 0.1828, 0.5635, 0.669]], "relaxed_in": "r²SCAN", "starting_structure": "a calculated one from the Open Quantum Materials Database"}, "values": {"host_band_gap_eV": 3.96, "stable_charges": [2, 0], "further_charges_may_be_stable": true, "transition_levels": [{"charges": "+2/0", "above_valence_band_eV": 2.07, "below_conduction_band_eV": 1.89}], "formation_energy_with_fermi_level_at_valence_band_top_eV": {"+2": -1.5, "+1": 0.64, "0": 2.64}, "formation_energy_with_fermi_level_in_mid_gap_eV": 2.46, "growth_for_these_energies": {"favours_the_defect": "most", "chemical_potentials_from_elements_at_0_K_eV": {"O": -2.14}, "in_equilibrium_with": ["the phases into which the crystal would decompose, in its place", "elemental Bi", "solid Bi₂O₃ from the Materials Project"]}, "opposite_growth": {"chemical_potentials_from_elements_at_0_K_eV": {"O": -1.1}, "in_equilibrium_with": ["the phases into which the crystal would decompose, in its place", "O₂ gas at 1000 K and 1 bar"], "adds_to_formation_energy_eV": 1.04}, "capture_of_a_carrier": {"charge_before": 0, "captures": "hole", "zero_phonon_line_eV": 2.0, "relaxation_energy_eV": 0.72, "mean_phonon_energy_meV": 41, "huang_rhys_factor": 17.5, "classical_barrier_to_nonradiative_capture_eV": 0.56, "emission_peak_if_radiative_eV": 1.27, "emission_width_at_300_K_eV": 0.5}}, "ground_state": {"method": "r²SCAN", "program": "our DFT code", "energy_above_hull_meV_per_atom": 36, "magnetic_order": "none"}, "notes_on_the_results": {"notes": ["Charges from +2 to −4 were calculated, in a supercell of 80 atoms whose images lie 11.4 Å apart. There, at one mean-value k-point, away from Γ, VASP relaxed 17 defect structures with PBEsol, and then, with r²SCAN, the best at each charge that the defect held. A relaxation stops, often at its first step in the second functional, once it is predicted to gain under 4 meV more in the first or 8 meV in the second, and that gain is counted. One that runs out of steps may have up to 50 meV left. The size correction (after Kumagai and Oba) uses a static permittivity of 25 to 45 by axis. Of two sites it is on the one that is lowest at a charge of +2, by 0.11 eV in PBEsol. Its other charges were started only there, and on another site its levels may differ.", "Aligned by the mean electrostatic potential, HSE06's valence-band top lies 0.46 eV below r²SCAN's, and its conduction-band bottom 0.17 eV above r²SCAN's, whose gap is 3.33 eV with the supercell's settings. These values leave out spin–orbit coupling, which narrows the ground state's gap by 0.46 eV. Unless it is said below, a deep level stays put while those edges move, so its depth changes by that edge's shift.", "The level (+2/0) takes more than one electron at once, but there the charge +1 lies 0.07 eV higher, so near that a negative U isn't shown.", "At a charge of +2, its nearest Bi (at first 2.22 Å away) moves about 0.4 Å outwards, and its 2 nearest Lu (at first 2.24 Å away) move about 0.25 Å outwards. At a charge of 0, its nearest Bi (at first 2.22 Å away) moves about 0.35 Å inwards, and its 2 nearest Lu (at first 2.24 Å away) move about 0.2 Å outwards. At a charge of −4, one Bi atom nearby moves 1.0 Å towards the site, and then has 1 O at 2.69 Å, 2 Lu at 3.08 to 3.12 Å and 2 Bi at 3.19 to 3.21 Å.", "At a charge of −2 it or the atoms near it can rearrange, but the best such structure that was found misses being stable by 0.52 eV where it comes nearest: its nearest Bi (at first 2.22 Å away) moves about 0.65 Å inwards, and its 2 nearest Lu (at first 2.24 Å away) move about 0.2 Å outwards.", "These energies put the crystal 36 meV per atom above its competing phases of other formulas, so it is taken as level with them, which narrows the chemical potentials' range or fixes them.", "At a charge of 0 the defect can capture a hole from the valence-band top, which frees 2.00 eV. The atoms then move, by 3.8 amu^½ Å in mass-weighted distance, and give 0.72 eV to phonons, so the emission peaks at 1.27 eV. Of that relaxation, 0.27 eV is the correction for the cell's size, mostly for the ions' polarisation beyond it. The motion and its forces are only those within the cell. By the forces that set off that motion, the phonons' mean energy is 41 meV, and so the Huang–Rhys factor is 17. That makes the band 0.41 eV wide at half its height in the cold, and 0.50 eV at 300 K. The two states' parabolas cross 0.56 eV up, which is the classical barrier to capture without light. Any error in HSE06's gap passes into these energies. This capture is at the level (+1/0), 2.00 eV above the valence-band top and 1.96 eV below the conduction-band bottom. That isn't among the levels above, since the state at a charge of +1 misses being stable by 0.07 eV where it comes nearest. In that state, with one unpaired electron and 54% of the atoms' spin on one Bi, its nearest Bi (at first 2.22 Å away) moves about 0.2 Å inwards, and its 2 nearest Lu (at first 2.24 Å away) move about 0.25 Å outwards. Stiff modes rule the phonons' mean energy, so the Huang–Rhys factor is a lower bound. In our tests in GaN, this method's emission peaks were 0.15 to 0.9 eV too low.", "At a charge of −4 the defect has more electrons than its kind usually holds. The extra electrons may be trapped on the host's atoms beside it, and no run shows whether they would be lower if trapped far away.", "A charge more negative than −2 would be unusual for this defect, and isn't counted. Whether a charge more negative than 0 is stable isn't known, since that turns on an energy that this method can't give.", "These numbers aren't settled, and are only for information. With the Fermi level at the valence-band top, the formation energy came out at 5.88 eV at a charge of −1, 8.39 eV at −2, 10.84 eV at −3 and 13.09 eV at −4. Counted from the valence-band top, the runs put the level (0/−4) at 2.61 eV.", "O₂ is taken as no richer than at 1000 K and 1 bar, and all else is at 0 K. With the Fermi level less than 0.75 eV above the valence-band top its energy is below zero, so it would form until it had pushed the Fermi level back.", "Another form of this crystal is 5 meV per atom lower, so this one may be unstable to a distortion that this supercell can't hold.", "The remaining notes are on the crystal's structure and ground state.", "Without spin–orbit coupling, a wide gap in r²SCAN of an oxide of Bi is typically within about 10% of the measured edge of absorption."]}, "run_times": {"this_property": ["Our DFT code, r²SCAN single point (20 atoms, 36 k-points): 10 s on 4 vCPUs (AMD EPYC).", "Our DFT code, HSE06 single point with band energies (20 atoms, 24 k-points, bands at 3 k-points): 95 s on 16 vCPUs (AMD EPYC).", "Our DFT code, r²SCAN single point with band energies (20 atoms, 64 k-points, bands at 4 k-points): 17 s on 4 vCPUs (AMD EPYC).", "Our DFT code, r²SCAN DFPT Γ-point phonons, permittivity and Born charges with their ground state (20 atoms, 36 k-points, further k-points of its own for the field's response): 74 s on 16 vCPUs (AMD EPYC).", "pydefect, finite-size charge corrections, 23 runs: 2 to 3 s each on 4 vCPUs (AMD EPYC), summing to 56 s.", "Its runs, timed or not, include those on the perfect crystal, and any on an element, but not those behind its hull of competing phases."]}}